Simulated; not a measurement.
{"formula": "Ti4Nb3Mo4", "space_group": "C2/m", "property": "relaxed structure and formation energy", "method": {"name": "r²SCAN", "program": "dft", "known_error": "On alloys and other crystals with few anions or none in our tests, it missed measured formation enthalpies by 0.05 eV per atom and volumes by 1.5% on average. Its competing phases and elements may have used any of our builds. Put on one zero, their energies agreed within 0.13 meV per atom in nine of ten, but about one magnetic run in fifty ended in another state."}, "notes": ["A learned potential took the relaxation's first steps, and DFT finished it. No distortion of lower symmetry was looked for, except any that an order of spins or orbitals brings, so the crystal may be unstable against one.", "The hull is built from a list of measured and predicted phases of these elements, in the same method. Most of those were relaxed by a learned potential and then loosely by DFT, which in a few left the potential's cell as it was.", "In our tests the cohesive energies of 22 transition metals missed by 0.4 eV per atom on average, and a compound carries its elements' errors in proportion.", "The states at the Fermi level are averaged over about 0.1 eV.", "A label such as Ti1 counts that element's sites, in the structure's order.", "The formation energy is relative to ω-Ti (lower in r²SCAN than its usual form), bcc Nb and bcc Mo.", "Our list of phases has no other structure of this formula, so none was compared."], "values": {"formation_energy_eV_per_atom": -0.067, "energy_above_hull_meV_per_atom": 34, "cohesive_energy_eV_per_atom": 5.57, "band_gap_eV": 0.0, "states_at_fermi_level_per_eV_per_atom": 1.06, "unenhanced_sommerfeld_coefficient_mJ_per_K2_per_mol_of_atoms": 2.51, "density_g_per_cm3": 7.79, "volume_Å3_per_atom": 16.55, "magnetic_order": "none", "dimensions_of_bonding": 3, "is_polar": false, "nearest_neighbours_Å": {"Nb–Mo": 2.69, "Ti–Mo": 2.71}, "neighbours": {"Ti1": "6 Mo (3 at 2.71 to 2.77 and 3 at 3.26 to 3.27 Å), 6 Nb at 2.83 to 3.15 Å and 2 Ti at 2.85 Å", "Ti2": "6 Mo (3 at 2.71 to 2.72 and 3 at 3.25 to 3.32 Å), 6 Ti (2 at 2.83, 2 at 2.85 and 2 at 3.06 Å) and 2 Nb at 2.85 and 3.09 Å", "Nb1": "8 Mo (4 at 2.73 and 4 at 3.23 Å), 4 Ti (2 at 2.84 and 2 at 3.15 Å) and 2 Nb at 2.85 Å", "Nb2": "6 Mo (3 at 2.69 to 2.78 and 3 at 3.28 to 3.30 Å), 6 Ti at 2.83 to 3.11 Å and 2 Nb at 2.85 Å", "Mo1": "4 Nb (2 at 2.69 and 2 at 3.28 Å), 8 Ti (4 at 2.71 to 2.77 and 4 at 3.25 to 3.32 Å) and 2 Mo at 2.85 Å", "Mo2": "4 Ti (2 at 2.71 and 2 at 3.27 Å), 6 Nb (3 at 2.73 to 2.78 and 3 at 3.23 to 3.30 Å) and 4 Mo (1 at 2.81, 2 at 2.85 and 1 at 3.19 Å)"}, "lowest_mixture_of_other_formulas": [{"formula": "Ti2Mo", "space_group": "C2/m", "share_of_atoms": 0.545, "formation_energy_eV_per_atom": -0.087, "structure_is_by_analogy": true}, {"formula": "Nb3Mo2", "space_group": "I4/mmm", "share_of_atoms": 0.455, "formation_energy_eV_per_atom": -0.117, "structure_is_from": "Alexandria"}], "energy_above_that_mixture_meV_per_atom": 34}, "structure": {"cell": {"a": 28.851, "b": 4.442, "c": 2.849, "beta": 94.31}, "sites": [["Ti", "4i", 0.0911, 0, 0.6834], ["Ti", "4i", 0.2724, 0, 0.2254], ["Nb", "2a", 0, 0, 0], ["Nb", "4i", 0.3627, 0, 0.8837], ["Mo", "4i", 0.1821, 0, 0.4326], ["Mo", "4i", 0.4545, 0, 0.6457]], "relaxed_in": "r²SCAN", "before_relaxation": {"source": "a calculated one from the Alexandria database", "space_group": "C2/m", "cell": {"a": 28.827, "b": 4.477, "c": 2.854, "beta": 93.99}, "sites": [["Ti", "4i", 0.0913, 0, 0.6852], ["Ti", "4i", 0.2723, 0, 0.223], ["Nb", "2a", 0, 0, 0], ["Nb", "4i", 0.3627, 0, 0.8856], ["Mo", "4i", 0.1823, 0, 0.4341], ["Mo", "4i", 0.4544, 0, 0.6442]]}}, "notes_on_the_results": {"notes": ["No lower state came from starting with parallel or opposed spins."]}, "run_times": {"relaxation_and_ground_state": ["The learned potential PET-MAD, first guess at the structure, which DFT may not use (11 atoms): 12 s on 4 vCPUs (AMD EPYC).", "r²SCAN single point, 3 runs (11 atoms): from 14 s (192 k-points, light settings) to 17 s (50 k-points, spin-polarised) on 4 vCPUs (AMD EPYC), summing to 47 s.", "r²SCAN single point, 18 runs: from 10 s (11 atoms, 192 k-points, spin-polarised, light settings) to 23 s (22 atoms, 96 k-points, spin-polarised, light settings) on 16 vCPUs, summing to 4.2 min.", "r²SCAN relaxation, 2 runs (11 atoms): 19 s (200 k-points, 8 steps) and 32 s (504 k-points, 6 steps) on 16 vCPUs (AMD EPYC).", "r²SCAN single point with band energies (11 atoms, 240 k-points, bands at 348 k-points): 17 s on 16 vCPUs (AMD EPYC).", "Together these used 90 vCPU-minutes."]}}